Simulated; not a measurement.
{"title": "Later ligand exchange, on TiN(111), with a full layer of NH in the places of the next N: first TiCl₄ binds at N–H and loses Cl as HCl; and in this step the grafted group loses Cl as HCl to another N–H", "sort": "later ligand exchange", "process": "Steps of this sort occur in a precursor's half-cycle of atomic layer deposition. These molecules and this surface are one of many combinations that were calculated for comparison, and need not be a working process.", "equation": "N–H* + N–TiCl₃* → (N)₂TiCl₂* + HCl", "notation": "A star marks what is bound to the surface. The atoms before a grafted atom count the surface's hydrogens that its ligands have taken, and it may be bonded to more.", "surface": "TiN(111), with a full layer of NH in the places of the next N, carrying the product of N–H* + TiCl₄ → N–TiCl₃* + HCl. Its Ti atom is bonded to one N and two NH of the face's own", "molecules": ["TiCl₄, titanium tetrachloride", "HCl, hydrogen chloride"], "series": [{"series": "on several surfaces: first TiCl₄ binds at X–H and loses Cl as HCl; and in this step the grafted group loses Cl as HCl to another X–H", "what_changes": "the surface", "here": "TiN(111), with a full layer of NH in the places of the next N"}, {"series": "on TiN(111), with a full layer of NH in the places of the next N: first TiL₄ binds at N–H and loses L as HL; and in this step the grafted group loses L as HL to another N–H", "what_changes": "the ligand L", "here": "Cl"}, {"series": "on TiN(111), with a full layer of NH in the places of the next N: TiCl₄ loses one Cl after another, the first as it arrives from the gas", "what_changes": "the number of ligands already lost", "here": 1}], "method": {"slab": "The slab was cut from the bulk crystal, with 7 atomic layers, of which 4 are Ti. The lowest 3 are held at the bulk's places. A held layer of O covers its back. The cell has r²SCAN+rVV10's own lattice constants. The full, ordered layer is an idealised ending. For this record DFT relaxed all but the 48 held atoms of the slab's 123 (Ti₄₉N₄₈H₁₁O₁₂Cl₃), in a periodic cell of 10.35 by 10.35 Å at 120° (0.93 nm²) that is 25 Å high.", "dft": "Plane-wave PAW DFT in our DFT code, with a cutoff of 540 eV (around which the plane waves fade out), a 3×3 mesh of k-points shifted from Γ by 0.5 and 0.5 of a step, Gaussian smearing of 0.2 eV and a dipole correction. Each gas is one molecule in a box, at the same cutoff. Structures were converged on r²SCAN+rVV10's own forces, to 0.03 eV/Å unless a doubt says otherwise, by our optimiser, in which a learned potential only chooses the next point. Each energy is then a single point with a search for lower electronic states, magnetic ones included. The values in rev-vdW-DF2 and RPBE are such single points on r²SCAN+rVV10's structures, and not those methods' own minima or saddles. RPBE has no dispersion term, so can put a state that dispersion binds, as it does a large adsorbed molecule, far too high.", "search": "Paths were searched with the potential PET-MAD (PET-MAD-S 1.6, learned from r²SCAN without spin), with D3(BJ) added. From 27 choices of reacting atoms it relaxed 201 poses with the bonds half made, tried to climb from 29 of them to saddles, and drove the bonds from 20 other starts, and found 29 paths, repeats included. The choices were of these sorts: at an NH bonded to four Ti, with that group's own hydrogen; at an NH bonded to three Ti, with that group's own hydrogen; at an NH bonded to four Ti, with the proton of a neighbour, an NH bonded to three Ti; at an NH bonded to three Ti, with the proton of a neighbour, an NH bonded to three Ti; at an NH bonded to four Ti, with the proton of a neighbour, an NH bonded to four Ti. A second learned potential made 145 further searches for saddles. The path that is given began as the second potential's proposal. 6 of the lowest paths were then tried in DFT. The record gives one that runs downhill from the gas if there is one, and otherwise the lowest, preferring those without side reactions. Each saddle has a negative curvature in DFT, and was followed down on both sides. A lower path, or another reaction altogether, may exist.", "zero_point_terms": "They are harmonic, from the vibrations of 14 atoms at and around the reacting bonds, with all the others held. Each is for r²SCAN+rVV10's own states, and needn't suit a method whose value is between others.", "warnings": "The optimiser's points go through the program's interface for dynamics, which can warn of a trajectory's energy whenever the search jumps to an unrelated structure. A real change of electronic state at a given structure shows against its single point, and is then listed as a doubt."}, "known_errors": ["This sort of step missed our check against measurements. Against 4 measured apparent activation energies, of silanes with silica's OH and of water with Al–CH₃, with zero-point terms added, r²SCAN+rVV10 was off by 0.27 eV on average (31% of their mean size), and too low in 2. On the same structures the error was 0.26 eV (30%) in HSE06-D3(BJ), 0.28 eV (33%) in rev-vdW-DF2, 0.48 eV (56%) in RPBE. Of 5 differences over 0.3 eV between those cases, r²SCAN+rVV10 had the right sign in 3, and was off by 0.45 eV (55%) on average. One reference was measured in supercritical CO₂, and one is our slope through two measured rates. No barrier of a metal precursor, or on a nitride, was checked. As a rough test of energies, one molecule's ligand exchanges in r²SCAN+rVV10 released this share of a whole cycle's measured heat, which includes the film's condensation: 72% for Al₂O₃.", "In 97 random steps of this kind, searched with one potential, a second search with twice the tries found a path more than 0.1 eV lower, or one with no barrier, in 16, where barriers averaged 0.9 eV. Three slower ones hadn't ended, and neither search can find a mechanism that wasn't among its routes.", "On our structures, mostly of non-metals, VASP's single points repeated 133 of r²SCAN+rVV10's barriers to 0.008 eV on average (1% of their mean size), and 159 reaction energies to 0.012 eV (1%). A finer k-mesh moved such values by under 0.01 eV on average (under 1%), and by 0.17 eV at most.", "Energies are electronic ones, extrapolated to no smearing, with no zero-point, thermal or entropy terms and no spin–orbit coupling. They hold for this slab and coverage, and the slab's size wasn't varied for this case."], "reacting_bonds": {"site_and_mechanism": "at an NH bonded to three Ti, with that group's own hydrogen", "bonds_to_form": ["H107–Cl122", "Ti120–N106"], "bonds_to_break": ["N106–H107"], "bonds_free_to_break_or_stay": ["Ti120–Cl122"]}, "outcome": "Two saddles were found on the path. The path's largest rise is from intermediate 1 to the products apart.", "values": [{"quantity": "barrier", "definition": "The energy of saddle 2 less that of intermediate 1. It's the path's largest rise from a minimum to a later saddle.", "eV": {"r²SCAN+rVV10": 0.63, "rev-vdW-DF2": 0.55, "RPBE": 0.48}, "agreement": "The slab's 2 methods with dispersion span 0.08 eV, or 13% of r²SCAN+rVV10's value.", "zero_point_term_to_add_eV": {"r²SCAN+rVV10": -0.1}}, {"quantity": "reverse barrier, out of an earlier well", "definition": "The energy of saddle 1 less that of intermediate 1. It's the largest such rise on the way back from the path's end. Intermediate 1 comes before the step's own change is complete, and from the path's end back to it the largest rise is only 0.00 eV in r²SCAN+rVV10.", "eV": {"r²SCAN+rVV10": 0.43, "rev-vdW-DF2": 0.39, "RPBE": 0.25}, "agreement": "The slab's 2 methods with dispersion span 0.04 eV, or 9% of r²SCAN+rVV10's value.", "zero_point_term_to_add_eV": {"r²SCAN+rVV10": 0.0}}, {"quantity": "largest rise", "definition": "Each method's own largest rise from one state to a later one, between the reactants and the products, among the states that it calculated. In r²SCAN+rVV10 it's from intermediate 1 to the products apart.", "eV": {"r²SCAN+rVV10": 0.99, "rev-vdW-DF2": 0.85, "RPBE": 0.48}, "agreement": "The slab's 2 methods with dispersion span 0.14 eV, or 14% of r²SCAN+rVV10's value.", "zero_point_term_to_add_eV": {"r²SCAN+rVV10": -0.12}}, {"quantity": "reaction energy", "definition": "The energy of the products apart less that of the surface before the step. It's negative where the step releases energy. The surface after was relaxed from this path's end, and may not be in its lowest form.", "eV": {"r²SCAN+rVV10": 0.99, "rev-vdW-DF2": 0.85, "RPBE": 0.23}, "agreement": "The slab's 2 methods with dispersion agree on the sign, and span 0.14 eV, or 14% of r²SCAN+rVV10's value. RPBE, without dispersion, has the same sign as r²SCAN+rVV10.", "zero_point_term_to_add_eV": {"r²SCAN+rVV10": -0.11}}, {"quantity": "reaction energy before anything leaves", "definition": "The energy of the path's end less that of the surface before the step.", "eV": {"r²SCAN+rVV10": 0.63, "rev-vdW-DF2": 0.54, "RPBE": 0.42}, "agreement": "The slab's 2 methods with dispersion agree on the sign, and span 0.09 eV, or 14% of r²SCAN+rVV10's value. RPBE, without dispersion, has the same sign as r²SCAN+rVV10.", "zero_point_term_to_add_eV": {"r²SCAN+rVV10": -0.07}}, {"quantity": "desorption energy of what leaves", "definition": "The energy of the products apart less that of the path's end. It includes the surface's relaxation afterwards, and no barrier to it was searched for.", "eV": {"r²SCAN+rVV10": 0.36, "rev-vdW-DF2": 0.31, "RPBE": -0.19}, "agreement": "The slab's 2 methods with dispersion agree on the sign, and span 0.05 eV, or 14% of r²SCAN+rVV10's value. RPBE, without dispersion, has the opposite sign to r²SCAN+rVV10.", "zero_point_term_to_add_eV": {"r²SCAN+rVV10": -0.04}}], "rate_constants": {"about": "log₁₀ of rates in s⁻¹ over one saddle at one site, by harmonic transition-state theory. Each takes its method's energies, and r²SCAN+rVV10's quantum vibrations of the atoms that the zero-point terms cover, with those under 50 cm⁻¹ raised to that. The spread is that of the methods with dispersion. It isn't the whole error, since tunnelling, other paths, anharmonic motion and the other atoms' entropy are left out. None is given where a barrier is too low for the theory, or from a molecule that the method binds by under 3kT. They haven't been checked against measurements, and aren't rates of growth or etching.", "tables": [{"of": "From intermediate 1 over saddle 2. The products lie above this saddle, so the whole step can be far slower.", "rates": [{"celsius": 100, "log10_per_second": {"r²SCAN+rVV10": 5.6, "rev-vdW-DF2": 6.7, "RPBE": 7.6}, "spread_in_decades": 1.1}, {"celsius": 200, "log10_per_second": {"r²SCAN+rVV10": 7.1, "rev-vdW-DF2": 8.0, "RPBE": 8.7}, "spread_in_decades": 0.9}, {"celsius": 300, "log10_per_second": {"r²SCAN+rVV10": 8.1, "rev-vdW-DF2": 8.8, "RPBE": 9.4}, "spread_in_decades": 0.7}, {"celsius": 400, "log10_per_second": {"r²SCAN+rVV10": 8.8, "rev-vdW-DF2": 9.4, "RPBE": 9.9}, "spread_in_decades": 0.6}]}, {"of": "Backwards from intermediate 1 over saddle 1.", "rates": [{"celsius": 100, "log10_per_second": {"r²SCAN+rVV10": 6.8, "rev-vdW-DF2": 7.3, "RPBE": 9.1}, "spread_in_decades": 0.5}, {"celsius": 200, "log10_per_second": {"r²SCAN+rVV10": 8.0, "rev-vdW-DF2": 8.4, "RPBE": null}, "spread_in_decades": 0.4}, {"celsius": 300, "log10_per_second": {"r²SCAN+rVV10": 8.8, "rev-vdW-DF2": 9.2, "RPBE": null}, "spread_in_decades": 0.4}, {"celsius": 400, "log10_per_second": {"r²SCAN+rVV10": 9.4, "rev-vdW-DF2": 9.7, "RPBE": null}, "spread_in_decades": 0.3}]}]}, "notes": ["A separate search over sites and conformers found no product of this equation alone that lies more than 0.05 eV below this path's."], "states": {"about": "All of these are r²SCAN+rVV10's, unless a key names another method. An atom's number is its place in the cell, and a bonded neighbour is any atom within about 1.3 times the sum of the covalent radii, which at a saddle can be a mere contact. Energies count from the surface before the step, with any arriving gas far away. An imaginary wavenumber is from DFT's curvature along a direction that the optimiser's model gave, so its size is a lower limit. Stiff vibrations are the harmonic ones above 1300 cm⁻¹, of the atoms around the reacting bonds alone. Where a molecule has no bound empty level, its LUMO is a state of its box. A d band's centre is taken from 10 eV below the Fermi level to 5 eV above. The dipole is the whole cell's, and is positive where its positive end is on top.", "in_order": [{"state": "the surface before the step", "is": "a minimum", "energy_eV": 0.0, "lengths_Å": {"H107–Cl122": 2.18, "Ti120–N106": 3.65, "N106–H107": 1.03, "Ti120–Cl122": 2.31}, "stiff_vibrations_per_cm": [3297, 3396, 3399], "bonded_neighbours_Å": {"N106": "H107 1.03, Ti76 1.99, Ti75 1.99, Ti84 2.02", "H107": "N106 1.03", "Ti120": "N101 1.95, N95 2.21, N102 2.21, Cl123 2.31, Cl122 2.31, Cl121 2.43", "Cl122": "Ti120 2.31"}, "bader_charges_e": {"N106": -1.48, "H107": 0.44, "Ti120": 2.08, "Cl122": -0.61}, "work_function_eV": 5.4, "d_band_centres_from_the_fermi_level_eV": {"Ti120": 0.44}, "dipole_e_Å": 0.26}, {"state": "the path's start", "is": "a minimum", "energy_eV": 0.3, "lengths_Å": {"H107–Cl122": 4.68, "Ti120–N106": 3.62, "N106–H107": 1.02, "Ti120–Cl122": 2.39}, "other_bonds_since_the_reactants": "N93–Ti120 and N99–Ti120 formed, and N95–Ti120 and N102–Ti120 parted"}, {"state": "saddle 1", "is": "a saddle", "energy_eV": 0.43, "lengths_Å": {"H107–Cl122": 4.01, "Ti120–N106": 2.98, "N106–H107": 1.02, "Ti120–Cl122": 2.41}, "angles_deg": {"N106–H107–Cl122": 110, "Ti120–Cl122–H107": 42, "H107–N106–Ti120": 67, "Cl122–Ti120–N106": 111}, "imaginary_wavenumber_per_cm": 38, "stiff_vibrations_per_cm": [3440, 3455, 3499], "bonded_neighbours_Å": {"N106": "H107 1.02, Ti75 2.01, Ti76 2.03, Ti84 2.03", "H107": "N106 1.02", "Ti120": "N101 1.89, N99 2.25, Cl121 2.27, Cl123 2.28, Cl122 2.41", "Cl122": "Ti120 2.41"}, "bader_charges_e": {"N106": -1.49, "H107": 0.41, "Ti120": 2.06, "Cl122": -0.67}, "work_function_eV": 5.09, "dipole_e_Å": 0.42, "other_bonds_since_the_reactants": "N99–Ti120 formed, and N95–Ti120 and N102–Ti120 parted"}, {"state": "intermediate 1", "is": "a minimum", "energy_eV": 0.0, "lengths_Å": {"H107–Cl122": 2.63, "Ti120–N106": 2.21, "N106–H107": 1.02, "Ti120–Cl122": 2.43}, "stiff_vibrations_per_cm": [3299, 3401, 3496], "bonded_neighbours_Å": {"N106": "H107 1.02, Ti84 2.06, Ti75 2.09, Ti76 2.15, Ti120 2.21", "H107": "N106 1.02", "Ti120": "N101 1.95, N99 2.21, N106 2.21, Cl123 2.31, Cl121 2.31, Cl122 2.43", "Cl122": "Ti120 2.43"}, "bader_charges_e": {"N106": -1.55, "H107": 0.41, "Ti120": 2.08, "Cl122": -0.68}, "work_function_eV": 5.4, "dipole_e_Å": 0.26, "other_bonds_since_the_reactants": "N99–Ti120 formed, and N95–Ti120 and N102–Ti120 parted"}, {"state": "saddle 2", "is": "a saddle", "energy_eV": 0.63, "lengths_Å": {"H107–Cl122": 1.39, "Ti120–N106": 2.02, "N106–H107": 1.61, "Ti120–Cl122": 3.19}, "angles_deg": {"N106–H107–Cl122": 166, "Ti120–Cl122–H107": 44, "H107–N106–Ti120": 82, "Cl122–Ti120–N106": 65}, "imaginary_wavenumber_per_cm": 72, "stiff_vibrations_per_cm": [1574, 3309, 3494], "bonded_neighbours_Å": {"N106": "Ti120 2.02, Ti76 2.06, Ti75 2.06, Ti84 2.08", "H107": "Cl122 1.39", "Ti120": "N101 1.86, N106 2.02, N99 2.21, Cl121 2.31, Cl123 2.36", "Cl122": "H107 1.39"}, "bader_charges_e": {"N106": -1.58, "H107": 0.39, "Ti120": 2.02, "Cl122": -0.48}, "work_function_eV": 5.26, "dipole_e_Å": 0.33, "other_bonds_since_the_reactants": "N99–Ti120 formed, and N95–Ti120 and N102–Ti120 parted"}, {"state": "the path's end", "is": "a minimum", "energy_eV": 0.63, "lengths_Å": {"H107–Cl122": 1.33, "Ti120–N106": 2.0, "N106–H107": 1.86, "Ti120–Cl122": 3.4}, "stiff_vibrations_per_cm": [2239, 3315, 3496], "bonded_neighbours_Å": {"N106": "Ti120 2.00, Ti76 2.04, Ti75 2.05, Ti84 2.08", "H107": "Cl122 1.33", "Ti120": "N101 1.86, N106 2.00, N99 2.20, Cl121 2.31, Cl123 2.36", "Cl122": "H107 1.33"}, "bader_charges_e": {"N106": -1.57, "H107": 0.35, "Ti120": 2.01, "Cl122": -0.41}, "work_function_eV": 5.17, "dipole_e_Å": 0.38, "other_bonds_since_the_reactants": "N99–Ti120 formed, and N95–Ti120 and N102–Ti120 parted"}, {"state": "the surface after the step", "is": "a minimum", "lengths_Å": {"Ti120–N106": 1.96}, "stiff_vibrations_per_cm": [3352, 3506], "bonded_neighbours_Å": {"N106": "Ti120 1.96, Ti76 2.01, Ti75 2.02, Ti84 2.05", "Ti120": "N101 1.87, N106 1.96, N99 2.18, Cl121 2.31, Cl123 2.38"}, "bader_charges_e": {"N106": -1.54, "Ti120": 2.02}, "work_function_eV": 4.95, "dipole_e_Å": 0.49, "other_bonds_since_the_reactants": "N99–Ti120 formed, and N95–Ti120 and N102–Ti120 parted"}, {"state": "the leaving gas", "is": "a molecule of HCl", "lengths_Å": {"H107–Cl122": 1.28}, "stiff_vibrations_per_cm": [2973], "bonded_neighbours_Å": {"H107": "Cl122 1.28", "Cl122": "H107 1.28"}, "bader_charges_e": {"H107": 0.29, "Cl122": -0.29}, "homo_lumo_gap_eV": {"r²SCAN+rVV10": 7.77}}]}, "structures": {"about": "Positions in Å of the reacting groups and the atoms that hold them, with the vacuum along +z. The slab is periodic in its plane, so two bonded atoms may be printed a cell apart. The minima and saddles are r²SCAN+rVV10's.", "the path's start": "Ti75 -1.73 2.99 14.29; Ti76 -1.73 5.98 14.30; Ti84 -4.32 4.46 14.31; N93 -5.19 0.07 15.41; N99 -2.63 1.54 15.40; N101 -5.15 2.94 15.40; N106 -2.58 4.50 15.32; H107 -2.64 4.43 16.34; Ti120 -4.63 2.00 16.95; Cl121 -3.58 3.59 18.16; Cl122 -3.55 0.18 18.07; Cl123 -6.53 1.88 18.17", "saddle 1": "Ti75 -1.72 3.00 14.29; Ti76 -1.73 5.98 14.27; Ti84 -4.32 4.48 14.29; N93 -5.17 -0.01 15.34; N99 -2.69 1.59 15.44; N101 -5.13 2.95 15.39; N106 -2.58 4.49 15.34; H107 -2.53 4.66 16.34; Ti120 -4.12 2.49 16.93; Cl121 -3.94 4.40 18.14; Cl122 -2.67 1.16 18.31; Cl123 -5.90 1.62 18.06", "saddle 2": "Ti75 -1.71 2.99 14.28; Ti76 -1.77 5.91 14.35; Ti84 -4.32 4.52 14.22; N93 -5.17 -0.01 15.34; N99 -2.64 1.58 15.42; N101 -5.12 3.00 15.39; N106 -2.65 4.41 15.45; H107 -1.82 4.60 16.81; Ti120 -3.71 3.12 16.59; Cl121 -4.65 4.59 18.09; Cl122 -1.17 4.43 18.03; Cl123 -3.76 1.37 18.17", "the path's end": "Ti75 -1.70 3.00 14.29; Ti76 -1.78 5.90 14.36; Ti84 -4.33 4.52 14.21; N93 -5.17 -0.01 15.35; N99 -2.64 1.58 15.42; N101 -5.12 3.00 15.39; N106 -2.66 4.41 15.44; H107 -1.68 4.67 17.00; Ti120 -3.69 3.13 16.57; Cl121 -4.54 4.64 18.10; Cl122 -1.01 4.51 18.14; Cl123 -3.70 1.41 18.19"}, "run_times": ["search for the lowest product with the learned potential PET-MAD and D3(BJ), 2 runs (123 to 125 atoms): 213 to 377 s each on 16 vCPUs (AMD EPYC, Intel Xeon).", "first guesses at the step's saddles with the learned potential PET-MAD and D3(BJ), 2 runs (123 to 125 atoms): 272 to 300 s each on 16 vCPUs (AMD EPYC, Intel Xeon).", "relaxations with a learned potential, and not DFT, 2 runs (121 to 123 atoms): 19 to 34 s each on one shared H100.", "checks of the proposed structures with the learned potential PET-MAD and D3(BJ), 3 runs (123 to 125 atoms): 24 to 74 s each on 8 vCPUs (AMD EPYC, Intel Xeon).", "r²SCAN+rVV10 relaxation in our DFT code, with the learned potential PET-MAD choosing the steps, 9 runs (120 to 123 atoms): 93 to 195 s each on 16 vCPUs (AMD EPYC, Intel Xeon).", "r²SCAN+rVV10 single point in our DFT code, with a search for lower electronic states, 14 runs (120 to 123 atoms): 451 to 892 s each on 16 vCPUs (AMD EPYC).", "r²SCAN+rVV10 relaxation of a molecule in our DFT code, with the learned potential PET-MAD choosing the steps, 2 runs (2 to 5 atoms): 16 to 19 s each on 8 vCPUs (AMD EPYC, Intel Xeon).", "r²SCAN+rVV10 single point of a molecule in our DFT code, with a search for lower electronic states, 2 runs (2 to 5 atoms): 22 to 27 s each on 8 vCPUs (AMD EPYC, Intel Xeon).", "search for the step's paths with the learned potential PET-MAD and D3(BJ) (123 atoms): 2,319 s on 16 vCPUs (Intel Xeon).", "searches for saddles and their ends with a learned potential, and not DFT, 3 runs (123 atoms): 16 to 138 s each on one shared H100.", "turning groups about their bonds, with no energies: 3 s on 4 vCPUs (AMD EPYC).", "r²SCAN+rVV10 search for saddles and their ends in our DFT code, with the learned potential PET-MAD choosing the steps (123 atoms): 6,346 s on 16 vCPUs (AMD EPYC).", "rev-vdW-DF2 single point of a molecule in our DFT code, with a search for lower electronic states (2 atoms): 18 s on 8 vCPUs (AMD EPYC).", "RPBE single point of a molecule in our DFT code, with a search for lower electronic states (2 atoms): 12 s on 8 vCPUs (AMD EPYC).", "rev-vdW-DF2 single point in our DFT code, with a search for lower electronic states, 2 runs (123 atoms): 431 to 500 s each on 16 vCPUs (AMD EPYC, Intel Xeon).", "RPBE single point in our DFT code, with a search for lower electronic states, 2 runs (123 atoms): 361 to 364 s each on 16 vCPUs (AMD EPYC).", "rev-vdW-DF2 single points on 4 structures in our DFT code, with a search for lower electronic states (123 atoms): 1,996 s on 16 vCPUs (AMD EPYC).", "RPBE single points on 4 structures in our DFT code, with a search for lower electronic states (123 atoms): 1,820 s on 16 vCPUs (AMD EPYC).", "r²SCAN+rVV10 force constants by finite differences in our DFT code, 6 runs (121 to 123 atoms): 2,622 to 4,525 s each on 16 vCPUs (AMD EPYC, Intel Xeon).", "r²SCAN+rVV10 force constants by finite differences in our DFT code (2 atoms): 38 s on 8 vCPUs (AMD EPYC)."]}